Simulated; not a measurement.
{"formula": "Nd3MnAlS7", "space_group": "P6_3", "property": "phonon spectrum", "method": {"name": "harmonic phonons by finite displacements in r²SCAN", "program": "Our DFT code for the forces and phonopy 4.13 for the interpolation, with our own scripts for the force constants and sums", "known_error": "In our tests of r²SCAN on magnetic insulators, mostly with a U, the highest optical frequency at Γ, without any longitudinal shift, was typically 1% from the measured one and at worst 35% (17 crystals), and the entropy, which lacks the spins' part, up to 22% too low (4)."}, "notes": ["The force constants are from frozen waves at 4 distinct wavevectors, on a superlattice that is at least 12 Å across.", "The LO–TO splitting is from Born charges and ε∞ found by perturbation theory in our DFT code with PBEsol+U, on the crystal as relaxed in PBEsol+U, with a U of 3.9 eV on Mn, so the longitudinal modes and the highest frequency are less sure than the rest.", "The optical frequencies at Γ are without the shift of the longitudinal modes.", "The sums over the modes are given whether or not the crystal survives to each temperature, and leave out anharmonicity, thermal expansion and the spins' part.", "The sums also lack the part of the 4f electrons that are held in the core.", "An instability between the calculated wavevectors could be missed, as could a weak one to a uniform strain.", "The Debye temperature is that of a Debye spectrum with the same mean frequency, and can lie far from the usual one, which rests on the sound waves.", "The dispersion's lines are in the reciprocal axes of the conventional cell, and run from Γ up to the wave that doubles the primitive cell. A point with * is interpolated, which is least sure for the lowest branches, and can make a real mode imaginary. At ζ = 0 the longitudinal modes have their shift for that direction.", "Our tests of these vibrations against measurement had no crystal with a partly filled 4f shell in the core.", "The remaining notes are on the crystal's structure and ground state.", "Nd is calculated as trivalent, with its 4f electrons held in the core, so their moment and levels are left out. Its PAW file is pslibrary's, regenerated with an added f projector that was set by agreement with VASP.", "r²SCAN can choose the wrong magnetic order, or give one to a crystal that really has none."], "caution": "The crystal's structure or ground state is in some doubt; see the notes after the results.", "structure": {"cell": {"a": 10.009, "c": 6.146}, "sites": [["Nd", "6c", 0.1466, 0.3774, 0], ["Mn", "2a", 0, 0, 0.3016], ["Al", "2b", "1/3", "2/3", 0.4213], ["S", "2b", "1/3", "2/3", 0.783], ["S", "6c", 0.0951, 0.2373, 0.565], ["S", "6c", 0.0981, 0.5776, 0.2735]], "relaxed_in": "r²SCAN", "starting_structure": "a calculated one from the Materials Project"}, "values": {"has_imaginary_modes": false, "highest_frequency_cm-1": 492, "optical_frequencies_at_gamma_cm-1": [52, 76, 76, 78, 78, 78, 85, 85, 88, 88, 92, 92, 104, 104, 124, 124, 130, 130, 134, 147, 147, 150, 150, 151, 164, 169, 174, 175, 175, 186, 188, 188, 201, 201, 203, 205, 205, 208, 217, 218, 218, 224, 224, 230, 230, 234, 234, 240, 255, 258, 258, 259, 259, 264, 265, 277, 277, 280, 291, 297, 297, 356, 358, 428, 428, 444, 444, 475, 479], "highest_longitudinal_frequency_at_gamma_cm-1": 491, "frequencies_at_zone_boundary_cm-1": {"M": [44, 45, 51, 53, 69, 72, 76, 76, 81, 81, 88, 89, 91, 93, 96, 100, 104, 107, 118, 122, 134, 140, 144, 145, 148, 153, 158, 164, 172, 174, 178, 181, 182, 190, 195, 197, 199, 203, 207, 208, 211, 216, 217, 224, 226, 229, 230, 232, 236, 236, 240, 250, 253, 256, 269, 270, 272, 275, 276, 277, 293, 293, 298, 301, 356, 357, 428, 440, 444, 448, 476, 478], "A": [54, 54, 55, 55, 70, 70, 70, 70, 72, 72, 94, 94, 97, 97, 99, 99, 115, 115, 126, 126, 129, 129, 141, 141, 150, 150, 154, 154, 178, 178, 184, 184, 186, 186, 199, 199, 203, 203, 206, 206, 210, 210, 211, 211, 228, 228, 233, 233, 240, 240, 242, 242, 256, 256, 264, 264, 268, 268, 281, 281, 287, 287, 291, 291, 362, 362, 435, 435, 437, 437, 491, 491], "L": [54, 54, 61, 61, 69, 69, 72, 72, 79, 79, 85, 85, 94, 94, 104, 104, 110, 110, 126, 126, 133, 133, 139, 139, 151, 151, 154, 154, 179, 179, 185, 185, 193, 193, 196, 196, 201, 201, 203, 203, 211, 211, 216, 216, 223, 223, 227, 227, 235, 235, 244, 244, 259, 259, 264, 264, 269, 269, 280, 280, 286, 286, 293, 293, 362, 362, 436, 436, 437, 437, 489, 489]}, "dispersion_cm-1": {"(ζ, 0, 0)": {"ζ = 0": [0, 0, 0, 52, 76, 76, 78, 78, 79, 85, 85, 88, 89, 92, 92, 104, 104, 124, 124, 130, 130, 134, 147, 150, 150, 151, 157, 164, 169, 174, 175, 182, 186, 188, 188, 201, 201, 203, 205, 208, 213, 217, 218, 224, 224, 231, 231, 232, 234, 238, 240, 255, 258, 259, 259, 264, 265, 277, 277, 280, 291, 292, 297, 298, 356, 358, 428, 444, 444, 444, 475, 479], "ζ = 1/4*": [27, 28, 43, 55, 70, 73, 75, 76, 79, 82, 85, 89, 90, 93, 96, 102, 102, 120, 122, 125, 132, 137, 144, 148, 151, 152, 157, 164, 170, 174, 175, 182, 185, 189, 192, 198, 200, 204, 206, 208, 211, 216, 218, 224, 225, 230, 230, 233, 235, 236, 239, 252, 256, 257, 265, 266, 268, 276, 278, 279, 292, 293, 297, 300, 356, 357, 428, 441, 444, 447, 476, 479], "ζ = 1/2": [44, 45, 51, 53, 69, 72, 76, 76, 81, 81, 88, 89, 91, 93, 96, 100, 104, 107, 118, 122, 134, 140, 144, 145, 148, 153, 158, 164, 172, 174, 178, 181, 182, 190, 195, 197, 199, 203, 207, 208, 211, 216, 217, 224, 226, 229, 230, 232, 236, 236, 240, 250, 253, 256, 269, 270, 272, 275, 276, 277, 293, 293, 298, 301, 356, 357, 428, 440, 444, 448, 476, 478]}, "(ζ, ζ, 0)": {"ζ = 0": [0, 0, 0, 52, 76, 76, 78, 78, 79, 85, 85, 88, 89, 92, 92, 104, 104, 124, 124, 130, 130, 134, 147, 150, 150, 151, 157, 164, 169, 174, 175, 182, 186, 188, 188, 201, 201, 203, 205, 208, 213, 217, 218, 224, 224, 231, 231, 232, 234, 238, 240, 255, 258, 259, 259, 264, 265, 277, 277, 280, 291, 292, 297, 298, 356, 358, 428, 444, 444, 444, 475, 479], "ζ = 1/3*": [45, 57, 57, 57, 62, 62, 74, 74, 81, 85, 85, 91, 93, 97, 97, 98, 107, 107, 118, 123, 123, 140, 145, 145, 150, 150, 156, 164, 176, 176, 176, 180, 180, 193, 193, 196, 201, 201, 209, 209, 210, 218, 222, 222, 227, 229, 229, 232, 235, 236, 236, 250, 254, 254, 270, 271, 273, 273, 276, 284, 284, 297, 297, 301, 357, 357, 429, 442, 442, 448, 477, 477], "ζ = 1/2": [44, 45, 51, 53, 69, 72, 76, 76, 81, 81, 88, 89, 91, 93, 96, 100, 104, 107, 118, 122, 134, 140, 144, 145, 148, 153, 158, 164, 172, 174, 178, 181, 182, 190, 195, 197, 199, 203, 207, 208, 211, 216, 217, 224, 226, 229, 230, 232, 236, 236, 240, 250, 253, 256, 269, 270, 272, 275, 276, 277, 293, 293, 298, 301, 356, 357, 428, 440, 444, 448, 476, 478]}, "(0, 0, ζ)": {"ζ = 0": [0, 0, 0, 53, 76, 76, 78, 78, 78, 85, 85, 89, 89, 92, 92, 104, 104, 124, 124, 130, 130, 134, 147, 147, 150, 150, 161, 164, 174, 175, 175, 186, 188, 188, 201, 201, 203, 205, 205, 207, 215, 218, 218, 224, 224, 227, 231, 231, 234, 234, 240, 255, 258, 258, 259, 259, 265, 266, 277, 277, 291, 295, 297, 297, 357, 358, 428, 428, 444, 444, 479, 491], "ζ = 1/4*": [37, 38, 59, 61, 65, 65, 66, 73, 77, 82, 85, 89, 93, 96, 100, 102, 103, 123, 127, 128, 130, 131, 146, 148, 148, 150, 155, 166, 170, 175, 180, 185, 189, 191, 200, 201, 201, 201, 202, 208, 213, 214, 215, 218, 222, 226, 230, 232, 235, 236, 245, 250, 258, 258, 259, 263, 267, 268, 274, 287, 289, 290, 293, 293, 360, 360, 430, 431, 441, 442, 484, 492], "ζ = 1/2": [54, 54, 55, 55, 70, 70, 70, 70, 72, 72, 94, 94, 97, 97, 99, 99, 115, 115, 126, 126, 129, 129, 141, 141, 150, 150, 154, 154, 178, 178, 184, 184, 186, 186, 199, 199, 203, 203, 206, 206, 210, 210, 211, 211, 228, 228, 233, 233, 240, 240, 242, 242, 256, 256, 264, 264, 268, 268, 281, 281, 287, 287, 291, 291, 362, 362, 435, 435, 437, 437, 491, 491]}}, "density_of_states": {"bin_width_cm-1": 25, "percent_of_modes": [0, 2, 8, 11, 6, 7, 7, 10, 11, 9, 9, 8, 0, 0, 3, 0, 0, 6, 0, 3]}, "mean_frequency_cm-1": 203, "mean_frequency_by_element_cm-1": {"Nd": 105, "Mn": 144, "Al": 339, "S": 235}, "debye_temperature_of_the_mean_frequency_K": 390, "widest_gap_cm-1": 66, "branch_groups": [{"branches": 64, "range_cm-1": [0, 301], "kinetic_energy_percent": {"S": 59, "Nd": 28}}, {"branches": 2, "range_cm-1": [356, 362], "kinetic_energy_percent": {"S": 98}}, {"branches": 4, "range_cm-1": [428, 448], "kinetic_energy_percent": {"Al": 58, "S": 42}}, {"branches": 2, "range_cm-1": [475, 492], "kinetic_energy_percent": {"Al": 62, "S": 38}}], "zero_point_energy_meV_per_atom": 37.8, "vibrational_free_energy_meV_per_atom": {"50 K": 37, "100 K": 34, "200 K": 17, "298 K": -9, "600 K": -133, "1000 K": -356}, "vibrational_entropy_J_per_K_mol_atoms": {"50 K": 3.0, "100 K": 9.7, "200 K": 21.8, "298 K": 30.4, "600 K": 47.0, "1000 K": 59.5}, "isochoric_heat_capacity_J_per_K_mol_atoms": {"50 K": 6.0, "100 K": 13.7, "200 K": 20.5, "298 K": 22.7, "600 K": 24.3, "1000 K": 24.7}, "isochoric_specific_heat_at_298_K_J_per_g_K": 0.368, "mean_on_site_force_constant_N_per_m": {"Nd": 118, "Mn": 76, "Al": 216, "S": 117}, "rms_displacement_along_one_axis_at_298_K_Å": {"Nd": 0.091, "Mn": 0.101, "Al": 0.089, "S": 0.091}, "rms_displacement_along_one_axis_at_0_K_Å": {"Nd": 0.037, "Mn": 0.049, "Al": 0.051, "S": 0.052}, "rms_displacement_by_axis_at_298_K_Å": {"Nd": {"c": 0.097, "perpendicular to c": 0.088}, "Mn": {"c": 0.097, "perpendicular to c": 0.102}, "Al": {"c": 0.079, "perpendicular to c": 0.094}, "S": {"c": 0.093, "perpendicular to c": 0.091}}}, "ground_state": {"method": "r²SCAN", "program": "our DFT code", "energy_above_hull_meV_per_atom": 0, "magnetic_order_without_4f_moments": "antiferromagnetic"}, "notes_on_the_results": {"notes": ["The zone's boundary is listed only where a wave doubles the cell. The softest mode there has 77% of its kinetic energy on Nd and 20% on S, and moves the atoms mostly perpendicular to c. Nd moves furthest.", "The forces are those of its calculated antiferromagnetic order at 0 K.", "The remaining notes are on the crystal's structure and ground state.", "Without a U, the gap in r²SCAN of a compound with moments on an open d shell can be several times too narrow."]}, "run_times": {"this_property": ["Our DFT code, r²SCAN single point, 109 runs (spin-polarised): from 44 s (24 atoms, 72 k-points) to 3.6 min (48 atoms, 36 k-points) on 16 vCPUs (AMD EPYC), summing to 4.5 h.", "Our DFT code, PBEsol+U single point (24 atoms, 36 k-points, spin-polarised): 78 s on 4 vCPUs (Intel Xeon).", "Our DFT code, PBEsol+U single point (24 atoms, 96 k-points, spin-polarised): 30 s on 16 vCPUs (AMD EPYC).", "Our DFT code, PBEsol+U relaxation (24 atoms, 36 k-points, spin-polarised, 9 steps): 2.4 min on 16 vCPUs (AMD EPYC).", "Our DFT code, PBEsol+U single point with band energies, 3 runs (24 atoms, 96 k-points, spin-polarised): from 79 s (bands at 60 k-points) to 2.1 min (bands at 120 k-points) on 16 vCPUs (AMD EPYC), summing to 5.3 min.", "Our DFT code, PBEsol+U DFPT permittivity and Born charges with their ground state (24 atoms, 45 k-points, 288-point k-mesh for the field's response in a reduced basis, spin-polarised): 6.3 min on 32 vCPUs (Intel Xeon).", "phonopy, phonon spectrum and thermal properties from given force constants (24 atoms): 6 s on 4 vCPUs (AMD EPYC).", "phonopy, phonon density of states from given force constants (24 atoms): 4 s on 4 vCPUs (AMD EPYC).", "phonopy, phonon dispersion from given force constants (24 atoms): 2 s on 4 vCPUs (AMD EPYC).", "Together these used 78 vCPU-hours."]}}